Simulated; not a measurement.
{"formula": "Rb2Se2", "space_group": "P-62m", "property": "lattice thermal conductivity", "of": {"temperature_K": 300}, "method": {"name": "the phonons' Boltzmann equation with three-phonon, four-phonon and isotope scattering, and wave-like tunnelling between branches, on forces from r²SCAN+rVV10", "program": "The DFT code, phono3py 4.13 and FourPhonon 1.3, with our own scripts for the force constants", "known_error": "In our tests near 300 K, some in PBEsol, crystals that were too anharmonic for this method or had imaginary modes came out at 0.3 to 4 times the measured value."}, "notes": ["An element's sites are numbered in the order in which the structure lists them.", "Wavevectors q are in the reciprocal axes of the conventional cell.", "The remaining notes are on the crystal's structure and ground state.", "A real form can lie above another if it is made at high pressure or temperature. DFT can also misrank two forms, as r²SCAN puts rutile above anatase, and hcp Co above bcc.", "The gap in r²SCAN+rVV10 is typically 20 to 30% too narrow, by our tests."], "caution": "Some of these results are doubtful; see the notes after them.", "structure": {"cell": {"a": 9.272, "c": 6.145}, "sites": [["Rb", "3f", 0.3134, 0, 0], ["Rb", "3g", 0.6479, 0, 0.5], ["Se", "2e", 0, 0, 0.3045], ["Se", "4h", "1/3", "2/3", 0.1969]], "relaxed_in": "r²SCAN+rVV10", "starting_structure": "a calculated one from the Materials Project"}, "values": {"conductivity_W_per_m_K": null}, "ground_state": {"method": "r²SCAN+rVV10", "program": "dft", "energy_above_hull_meV_per_atom": 14, "magnetic_order": "none"}, "notes_on_the_results": {"notes": ["The conductivity isn't settled, since in displacements as large as thermal motion's at 300 K the cubic forces are 31.1% of the harmonic ones, and we trust force constants of the lattice at rest only up to 30%. Its phonons' widths are on average 5.1% of their frequencies. The fitted force constants give no imaginary phonon.", "The solution itself came to 0.81 W/(m K), as a mean over directions. That and the figures below may be far off, and count as no values. In our tests, crystals that were too anharmonic mostly came out at 0.4 to 0.9 times their measured conductivities, but CuI at 4 times. The force constants were fitted to the forces in 90 randomly displaced supercells, with Born charges found by perturbation theory with r²SCAN.", "By direction, the solution came to 0.86 W/(m K) in the plane of a and b, and 0.69 along c.", "The heat capacity is 1.06 MJ/(m³ K). In displacements as large as classical thermal motion's, the cubic forces are 31% of the harmonic ones. The strongest bonds set that figure, which says little of a loosely held atom. Over all the modes, most of which carry little heat, the phonons' widths are on average 5.1% of their frequencies. Four-phonon collisions make 15% of the scattering of those that carry the heat.", "Half of the heat is carried by phonons below 29 cm⁻¹, and nine tenths below 69, in a spectrum that reaches 271 and whose widest gap runs from 136 to 254. Half is carried by free paths of over 13 nm, in modes that hold 1.5% of the heat capacity. Half is carried by phonons that are faster than 1.4 km/s, and half by those that live longer than 6.8 ps. These medians follow whichever modes still carry the heat, so more scattering can raise them.", "By frequency, in steps of 10 cm⁻¹ from zero, the shares of the heat are 10, 23, 19, 17, 12, 4, 5, 2 and 3%, with 5% above 90. By branch, counted from the lowest at each wavevector, the first 6 carry 26, 14, 25, 3, 2 and 5%, and the other 30 together 24%.", "These are the 8 modes with the largest shares of the heat on this mesh of 637 wavevectors, each with its number of equivalent wavevectors, its frequency, speed and lifetime, and their joint share: branch 3 at q = (1/7, 0, 0), ×6, 17 cm⁻¹, 2.8 km/s, 30 ps, 6.3%; branch 1 at q = (1/7, 0, 0), ×6, 8 cm⁻¹, 1.4 km/s, 98 ps, 4.9%; branch 1 at q = (1/7, 0, 1/13), ×12, 10 cm⁻¹, 1.5 km/s, 40 ps, 3.7%; branch 3 at q = (1/7, 0, 1/13), ×12, 21 cm⁻¹, 2.8 km/s, 10 ps, 3.3%; branch 2 at q = (1/7, 0, 1/13), ×12, 11 cm⁻¹, 1.5 km/s, 27 ps, 2.5%; branch 3 at q = (0, 0, 1/13), ×2, 10 cm⁻¹, 2.4 km/s, 72 ps, 2.5%; branch 3 at q = (1/7, 1/7, 1/13), ×12, 31 cm⁻¹, 2.7 km/s, 7.8 ps, 1.9%; branch 3 at q = (1/7, 1/7, 0), ×6, 29 cm⁻¹, 2.8 km/s, 13 ps, 1.9%. The modes nearest Γ also stand for the longer waves that the mesh misses, so their shares, and those of the lowest frequencies, depend on the mesh.", "It would be 15% higher without four-phonon scattering, 1% higher with one isotope of each element, and the same by relaxation times. Tunnelling between modes gives 20% of it, or 0.17 W/(m K), which is left out of the shares of the heat above. Our own correction for the longest sound waves, which phono3py's mesh samples poorly, gives 9% of the conductivity. In grains of 100 nm, whose walls scatter every phonon, it is 0.68 W/(m K), or 84% as much. That includes 0.16 W/(m K) of tunnelling, which was calculated again with the walls' scattering added to the modes' widths. Of the heat in those grains, tunnelling aside, half is carried below 33 cm⁻¹ and nine tenths below 76, and the lowest three branches carry 58%. With tunnelling, the conductivity within such a grain is 0.72 W/(m K) along a, 0.72 along b and 0.60 along c. Tunnelling isn't calculated again for the mean values without four-phonon scattering and with one isotope of each element, but is held at 0.17 W/(m K).", "By the fitted force constants, the lowest optical mode at Γ is 40 cm⁻¹, with 55% of its kinetic energy on Rb (51% on Rb1) and 45% on Se (27% on Se1 and 18% on Se2); and the lowest mode of the waves that double the cell, at L, is 30 cm⁻¹, with 54% of its kinetic energy on Rb (28% on Rb1 and 26% on Rb2) and 46% on Se (24% on Se2 and 22% on Se1). Under 40 cm⁻¹ the fit can be off by tens of cm⁻¹, and can hide a weak instability. A mode can be low because its atoms are heavy, so these shares needn't show which atom is held most loosely.", "At 300 K its phonons are strongly damped. Heat then also shifts their frequencies, which is left out, and can change the value by a third or more.", "A separate calculation of its harmonic spectrum, by frozen waves, found no imaginary mode at its own wavevectors.", "The remaining notes are on the crystal's structure and ground state.", "The crystal lies 14 meV per atom above another structure of this formula, one built by analogy with a form of RbTe, in space group Pbam."]}, "run_times": {"this_property": ["Drawing of randomly displaced supercells: 1 s on 4 vCPUs (AMD EPYC).", "r²SCAN+rVV10 single point, 94 runs: from 9 s (36 atoms, 2×2×2 k-mesh) to 37 s (60 atoms, 9 k-points) on 16 vCPUs, summing to 28 min.", "r²SCAN DFPT permittivity and Born charges with their ground state (12 atoms, 80 k-points, further k-points of its own for the field's response): 41 s on 16 vCPUs (AMD EPYC).", "phono3py and FourPhonon, phonon Boltzmann transport with three-phonon scattering and randomly sampled four-phonon processes, after a fit of force constants to given forces (12 atoms, 637 three-phonon q-points): 1.7 min on 16 vCPUs (AMD EPYC).", "Together these used 8.2 vCPU-hours."]}}